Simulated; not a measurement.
{"formula": "NiIn3", "space_group": "Pnma", "property": "electric field gradients and quadrupole couplings", "method": {"name": "r²SCAN", "program": "our DFT code", "known_error": "In our tests on 74 crystals, 83 quadrupole couplings of various elements lay typically 10% from the measured ones, and within 25% four times in five, though small ones can be far off."}, "notes": ["The gradients are for atoms at rest. Vzz is the tensor's principal value of largest size. A coupling is the size of eQVzz/h, for the isotope's tabulated quadrupole moment Q (Stone, IAEA, INDC(NDS)-0833, 2021). A site's number counts its element's sites in the structure's order.", "Spin–orbit coupling is left out, which can move the gradients at and beside In. In our tests it moved some heavy elements' by next to nothing, and Bi's in Bi₂Se₃ by over half.", "The gradient at Ni is less sure than the known error says. In our repeats of gradients over 0.3 × 10²¹ V/m² that passed our other checks, our DFT code's and VASP's sizes differed by over a quarter at 17 of 48 sites of Ni and 12 of 44 of Ir, against 4% of all others."], "caution": "Some of these results are doubtful; see the notes after them.", "structure": {"cell": {"a": 7.142, "b": 8.106, "c": 5.518}, "sites": [["Ni", "4c", 0.136, 0.25, 0.0537], ["In", "4c", 0.493, 0.25, 0.9], ["In", "8d", 0.172, 0.5542, 0.8566]], "relaxed_in": "r²SCAN", "starting_structure": "a calculated one from the Alexandria database"}, "values": {"sites": {"Ni": {"Vzz_1e21_V_per_m2": 0.52, "asymmetry": 0.69, "isotope": "61Ni", "quadrupole_coupling_size_MHz": 2.03, "highest_NQR_line_MHz": 1.09}, "In1": {"Vzz_1e21_V_per_m2": -11.2, "asymmetry": 0.3, "Vzz_axis": "at 20° to its shortest bond (to Ni)", "isotope": "115In", "quadrupole_coupling_size_MHz": 209, "highest_NQR_line_MHz": 34.6}, "In2": {"Vzz_1e21_V_per_m2": -8.9, "asymmetry": 0.98, "isotope": "115In", "quadrupole_coupling_size_MHz": 166, "highest_NQR_line_MHz": 25.4}}}, "ground_state": {"method": "r²SCAN", "program": "our DFT code", "energy_above_hull_meV_per_atom": 51, "magnetic_order": "none"}, "notes_on_the_results": {"notes": ["By Löwdin's projections, In1's p orbital along the axis of Vzz holds 0.72 electrons, and the two across it 0.59 each on average; In2's p orbital along the axis of Vzz holds 0.77 electrons, and the two across it 0.65 each on average. These counts move charge from anions to cations, so they compare only between sites with like neighbours, and to about 0.03 electron. In our tests an imbalance of under 0.2 electron followed the gradient poorly.", "At Ni, a coarser mesh of k-points may change the gradient by up to a quarter, or by 0.04 × 10²¹ V/m² where it is small.", "Where the asymmetry is near 1, Vzz's sign and axis say little."]}, "run_times": {"this_property": ["Our DFT code, r²SCAN single point with electric field gradients, 2 runs (16 atoms): 15 s (280 k-points) and 25 s (588 k-points) on 16 vCPUs (AMD EPYC).", "Our DFT code, r²SCAN single point (16 atoms, 280 k-points): 26 s on 16 vCPUs (Intel Xeon).", "Together these used 18 vCPU-minutes."]}}